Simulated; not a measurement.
{"formula": "AlGeTe3", "space_group": "P-31m", "property": "one free layer's structure and bands, and the energy to peel it off the crystal", "method": {"name": "r²SCAN+rVV10, with HSE06 for the gap that is marked so", "program": "dft", "known_error": "In our tests its exfoliation energies lay within the wide scatter of measurements for three crystals and 35% under the one measurement for a fourth, the gaps of 11 monolayers were on average a fifth narrower than tunnelling spectra give on a substrate (which itself narrows them), and the ionisation energies of three dichalcogenides were within 0.15 eV of the usual values on a substrate, so that with the narrow gaps their affinities came out 0.4 to 0.6 eV too large, while wide-gap BN's ionisation energy was 1.5 eV too small. Those tests were all without HSE06."}, "notes": ["The layer's other figures leave out spin–orbit coupling.", "The shortest contact between the crystal's layers is Te–Te.", "The layer was relaxed with about 14 Å of vacuum between its images, keeping its symmetry, and wasn't tested for distortions or unstable vibrations. Its cell is converged to about 0.3% by its stress, with any steps made between relaxations in fixed cells.", "The space group and the ground state are the bulk crystal's, as are the sizes of the errors in the later notes, though their warnings about the method hold for the layer too.", "The remaining notes are on the crystal's structure and ground state.", "The gap in r²SCAN+rVV10 is typically 20 to 30% too narrow, by our tests.", "With spin–orbit coupling a gap in r²SCAN+rVV10 is usually too narrow, so it needn't be nearer the real one than the gap without."], "caution": "Some of these results are doubtful; see the notes after them.", "structure": {"free_layer": {"layer_group_in_its_standard_setting": "p-31m", "cell": {"a": 6.935, "b": 6.935, "gamma": 120.0}, "columns": ["element", "x", "y", "height_Å"], "atoms": [["Al", 0.3333, 0.6667, 0.0], ["Al", 0.6667, 0.3333, 0.0], ["Ge", 0.0, 0.0, -1.192], ["Ge", 0.0, 0.0, 1.192], ["Te", 0.0, 0.3629, -1.765], ["Te", 0.3629, 0.0, -1.765], ["Te", 0.6371, 0.6371, -1.765], ["Te", 0.0, 0.6371, 1.765], ["Te", 0.3629, 0.3629, 1.765], ["Te", 0.6371, 0.0, 1.765]], "relaxed_in": "r²SCAN+rVV10"}, "bulk_crystal": {"cell": {"a": 6.935, "c": 7.166}, "sites": [["Al", "2c", "1/3", "2/3", 0], ["Ge", "2e", 0, 0, 0.1662], ["Te", "6k", 0.3623, 0, 0.2469]], "relaxed_in": "r²SCAN+rVV10", "starting_structure": "a calculated one, made by putting other elements into a structure from the Materials Project or the Crystallography Open Database and relaxing it with the learned potential PET-OMat"}}, "values": {"exfoliation_energy_meV_per_Å2": 15.9, "exfoliation_energy_meV_per_atom": 66, "exfoliation_energy_from_a_better_stacking_meV_per_Å2": 17.0, "layer_band_gap_eV": 1.62, "layer_gap_is_direct": null, "layer_least_direct_gap_eV": 1.71, "layer_least_direct_gap_at": "Γ", "layer_band_gap_hse06_eV": 1.99, "layer_band_gap_with_spin_orbit_eV": 1.37, "layer_ionisation_energy_eV": 5.55, "layer_electron_affinity_eV": 3.94, "layer_magnetic_order": "none", "layer_thickness_between_outermost_nuclei_Å": 3.53, "layer_strain_when_freed_percent": 0.0, "layer_spacing_in_the_crystal_Å": 7.17, "shortest_contact_between_layers_Å": 4.1}, "ground_state": {"method": "r²SCAN+rVV10", "program": "dft", "energy_above_hull_meV_per_atom": 0, "magnetic_order": "none"}, "notes_on_the_results": {"notes": ["By an estimate from runs of rigid layers, the crystal would gain 1.1 meV/Å² by sliding its layers to another stacking.", "The layer's gap comes out indirect, with its valence top at a point 0.2 of the way from Γ to K and its conduction bottom at K, but by under 0.1 eV, too little for the method to settle.", "In HSE06, by the DFT code, at the same positions and without spin–orbit coupling, the layer's gap is 1.99 eV, direct or nearly so. The crystal's gap in HSE06 is 1.66 eV.", "In the DFT code's r²SCAN+rVV10, the layer's gap is 1.37 eV with spin–orbit coupling and 1.61 eV without."]}, "run_times": {"this_property": ["r²SCAN+rVV10 single point, 9 runs (10 atoms): from 8 s to 14 s (both of those: 4×4×4 k-mesh) on 4 vCPUs (AMD EPYC), summing to 97 s.", "r²SCAN+rVV10 relaxation in a fixed cell, 2 runs (10 atoms, 16 k-points, cell with vacuum): 17 s (4 steps) and 17 s (5 steps) on 4 vCPUs (AMD EPYC).", "r²SCAN+rVV10 single point with band energies, 8 runs (10 atoms, cell with vacuum): from 10 s (12 k-points, bands at 22 k-points) to 19 s (12 k-points, bands at 63 k-points) on 16 vCPUs (AMD EPYC), summing to 1.7 min.", "r²SCAN+rVV10 single point with band energies, 2 runs (10 atoms, 16 k-points, bands at 14 k-points, cell with vacuum): 19 s each on 4 vCPUs (AMD EPYC).", "HSE06 single point with band energies, 2 runs (10 atoms): 25 s (4×4×4 k-mesh, bands at 4 k-points) and 45 s (12 k-points, bands at 7 k-points, cell with vacuum) on 16 vCPUs (AMD EPYC).", "r²SCAN+rVV10+SOC single point with band energies, 2 runs (10 atoms, 12 k-points, cell with vacuum): 15 s (bands at 11 k-points) and 25 s (with a search for the band edges over many further k-points) on 16 vCPUs (AMD EPYC).", "Together these used 68 vCPU-minutes."]}}